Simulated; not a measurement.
{"formula": "ScHfSn4", "space_group": "Amm2", "property": "relaxed structure and formation energy", "method": {"name": "r²SCAN", "program": "dft", "known_error": "On alloys and other crystals with few anions or none in our tests, it missed measured formation enthalpies by 0.05 eV per atom and volumes by 1.5% on average. Its competing phases and elements may have used any of our builds. Put on one zero, their energies agreed within 0.13 meV per atom in nine of ten, but about one magnetic run in fifty ended in another state."}, "notes": ["A learned potential took the relaxation's first steps, and DFT finished it. No distortion of lower symmetry was looked for, except any that an order of spins or orbitals brings, so the crystal may be unstable against one.", "The values with spin–orbit coupling rest on a further run, with no atom moved. All the others leave it out.", "The hull is built from a list of measured and predicted phases of these elements, in the same method. Most of those were relaxed by a learned potential and then loosely by DFT, which in a few left the potential's cell as it was.", "In our tests the cohesive energies of 22 transition metals missed by 0.4 eV per atom on average, and a compound carries its elements' errors in proportion.", "The states at the Fermi level are averaged over about 0.1 eV.", "A label such as Sn1 counts that element's sites, in the structure's order.", "The formation energy is relative to hcp Sc (ferromagnetic in r²SCAN, unlike the real metal; the moments lower that metal by about 40 meV per Sc atom), hcp Hf and grey Sn.", "Our list of phases has no other structure of this formula, so none was compared.", "r²SCAN puts grey tin, the reference for Sn, about 0.1 eV per atom too far below white tin, the metal (against the real difference in Mehl et al., arXiv:2010.07168). So a metal's formation energy can be about 0.1 eV too high for each Sn atom, as our fit to measured intermetallics also finds, with a wide scatter. That changes its energy above the hull only where elemental Sn is a competing phase."], "values": {"formation_energy_eV_per_atom": -0.351, "energy_above_hull_meV_per_atom": 17, "cohesive_energy_eV_per_atom": 4.26, "band_gap_eV": 0.0, "states_at_fermi_level_per_eV_per_atom": 0.33, "unenhanced_sommerfeld_coefficient_mJ_per_K2_per_mol_of_atoms": 0.78, "density_g_per_cm3": 8.37, "volume_Å3_per_atom": 23.08, "magnetic_order": "none", "formation_energy_with_spin_orbit_eV_per_atom": -0.351, "band_gap_with_spin_orbit_eV": 0.0, "states_at_fermi_level_with_spin_orbit_per_eV_per_atom": 0.32, "dimensions_of_bonding": 3, "is_polar": true, "nearest_neighbours_Å": {"Sn–Sn": 2.94, "Sc–Sn": 3.01, "Hf–Sn": 3.02}, "neighbours": {"Sc": "10 Sn (4 at 3.01, 4 at 3.17 and 2 at 3.35 Å)", "Hf": "10 Sn (4 at 3.02, 4 at 3.12 and 2 at 3.37 Å)", "Sn1": "8 Sn (4 at 2.96, 2 at 3.56 and 2 at 3.63 Å), 2 Hf at 3.12 Å and 2 Sc at 3.17 Å", "Sn2": "6 Sn (2 at 2.94, 2 at 3.56 and 2 at 3.59 Å), 4 Hf at 3.02 Å and 2 Sc at 3.35 Å [distorted cuboctahedron]", "Sn3": "6 Sn (2 at 2.94, 2 at 3.59 and 2 at 3.63 Å), 4 Sc at 3.01 Å and 2 Hf at 3.37 Å", "Sn4": "8 Sn (4 at 2.96 and 4 at 3.59 Å), 2 Hf at 3.12 Å and 2 Sc at 3.17 Å [distorted cuboctahedron]"}, "shortest_distances_of_other_pairs_Å": {"Sc–Hf": 3.84}, "lowest_mixture_of_other_formulas": [{"formula": "HfSn2", "space_group": "P6_222", "share_of_atoms": 0.5, "formation_energy_eV_per_atom": -0.264, "structure_is_from": "the Materials Project"}, {"formula": "ScSn2", "space_group": "I4_1/amd", "share_of_atoms": 0.5, "formation_energy_eV_per_atom": -0.473, "structure_is_from": "the Materials Project"}], "energy_above_that_mixture_meV_per_atom": 17}, "structure": {"cell": {"a": 4.21, "b": 4.162, "c": 15.804}, "sites": [["Sc", "2a", 0, 0, 0], ["Hf", "2b", 0.5, 0, 0.2033], ["Sn", "2a", 0, 0, 0.349], ["Sn", "2a", 0, 0, 0.6662], ["Sn", "2b", 0.5, 0, 0.5359], ["Sn", "2b", 0.5, 0, 0.8504]], "relaxed_in": "r²SCAN", "before_relaxation": {"source": "a calculated one from the Open Quantum Materials Database", "space_group": "Amm2", "cell": {"a": 4.236, "b": 4.187, "c": 15.696}, "sites": [["Sc", "2a", 0, 0, 0], ["Hf", "2b", 0.5, 0, 0.2009], ["Sn", "2a", 0, 0, 0.3483], ["Sn", "2a", 0, 0, 0.6657], ["Sn", "2b", 0.5, 0, 0.5323], ["Sn", "2b", 0.5, 0, 0.8496]]}}, "notes_on_the_results": {"notes": ["The relaxed crystal is itself among the listed phases, one built by analogy with a form of ScHfGe₄.", "No lower state came from starting with parallel or opposed spins."]}, "run_times": {"relaxation_and_ground_state": ["The learned potential PET-MAD, first guess at the structure, which DFT may not use (6 atoms): 14 s on 4 vCPUs (AMD EPYC).", "r²SCAN single point, 9 runs: from 10 s (6 atoms, 280 k-points, light settings) to 47 s (12 atoms, 140 k-points, spin-polarised, light settings) on 4 vCPUs (AMD EPYC), summing to 3.5 min.", "r²SCAN single point, 2 runs (12 atoms, 144 k-points, spin-polarised, light settings): 18 to 21 s each on 16 vCPUs (AMD EPYC).", "r²SCAN relaxation (6 atoms, 280 k-points, 5 steps): 27 s on 4 vCPUs (AMD EPYC).", "r²SCAN relaxation (6 atoms, 672 k-points, 6 steps): 20 s on 16 vCPUs (AMD EPYC).", "r²SCAN single point with band energies (6 atoms, 336 k-points, bands at 302 k-points): 12 s on 16 vCPUs (AMD EPYC).", "r²SCAN single point with density of states (6 atoms, 189 k-points, 1,512-point k-mesh for the density of states): 26 s on 4 vCPUs (AMD EPYC).", "r²SCAN+SOC single point with density of states (6 atoms, 189 k-points, 1,512-point k-mesh for the density of states): 36 s on 16 vCPUs (AMD EPYC).", "Together these used 47 vCPU-minutes."]}}